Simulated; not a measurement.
{"formula": "RhAsS4", "space_group": "C2/m", "property": "Seebeck coefficient against doping and temperature", "of": {"carriers": "holes"}, "method": {"name": "Boltzmann equation at a constant relaxation time, on HSE06's bands with spin–orbit coupling, as our own script fitted them to its levels and r²SCAN's", "program": "The DFT code and BoltzTraP2 26.3.1", "known_error": "In our tests on 16 doped crystals with gaps under 1 eV in r²SCAN, it missed 66 measured coefficients by 20 μV/K in the median, and nine in ten by under 70."}, "notes": ["BoltzTraP2 interpolated the bands from 449 k-points that symmetry leaves distinct, and misses further points near the edges by about 2 meV.", "Each mass is that of one parabolic band with as many holes and the same conductivity or Seebeck coefficient.", "The values without an axis are for grains of all orientations side by side. In so low a symmetry the axes are the conductivity's principal ones, which are found anew at each doping and temperature.", "While one sign of carrier conducts, the coefficient depends on how the relaxation time changes with energy, and not on its length. The second set of values has scattering in proportion to the density of states, which in doped crystals missed measurements by more, nearly always falling short, and sometimes had the wrong sign.", "Doping only moves the Fermi level in the static crystal's bands, which is crude at 10²¹ per cm³. Phonon drag and polarons are left out, and whether the crystal can be so doped or so heated isn't calculated."], "caution": "Some of these results are doubtful; see the notes after them.", "structure": {"cell": {"a": 11.472, "b": 3.446, "c": 5.951, "beta": 101.15}, "sites": [["Rh", "2a", 0, 0, 0], ["As", "2d", 0, 0.5, 0.5], ["S", "4i", 0.1193, 0, 0.3686], ["S", "4i", 0.3878, 0, 0.1262]], "relaxed_in": "r²SCAN+rVV10", "starting_structure": "a calculated one from the Alexandria database"}, "values": {"net_doping_per_cm3": [1e+18, 1e+19, 1e+20, 1e+21], "seebeck_coefficient_microvolt_per_K": {"300 K": [608, 410, 218, 71], "600 K": [698, 500, 304, 131], "900 K": [752, 558, 361, 178]}, "seebeck_coefficient_with_scattering_by_density_of_states_microvolt_per_K": {"300 K": [562, 365, 178, 24], "600 K": [640, 442, 246, 64], "900 K": [677, 489, 292, 105]}, "seebeck_coefficient_by_axis_microvolt_per_K": {"best conducting": {"300 K": [598, 400, 205, 41], "600 K": [664, 466, 269, 168], "900 K": [708, 511, 314, 212]}, "second": {"300 K": [617, 420, 232, 100], "600 K": [737, 539, 344, 85], "900 K": [790, 598, 401, 127]}, "third": {"300 K": [634, 436, 243, 83], "600 K": [722, 524, 327, 141], "900 K": [770, 578, 380, 190]}}, "conductivity_over_relaxation_time_1e18_per_ohm_m_s": {"300 K": [0.026, 0.26, 2.6, 25], "600 K": [0.025, 0.25, 2.4, 22], "900 K": [0.021, 0.21, 2.1, 19]}, "conductivity_over_relaxation_time_by_axis_1e18_per_ohm_m_s": {"best conducting": {"300 K": [0.047, 0.47, 4.6, 33], "600 K": [0.037, 0.37, 3.6, 28], "900 K": [0.027, 0.27, 2.6, 26]}, "second": {"300 K": [0.021, 0.21, 2.1, 28], "600 K": [0.024, 0.24, 2.5, 26], "900 K": [0.026, 0.25, 2.6, 20]}, "third": {"300 K": [0.01, 0.1, 1.1, 14], "600 K": [0.012, 0.12, 1.2, 13], "900 K": [0.012, 0.12, 1.2, 11]}}, "undoped_seebeck_coefficient_microvolt_per_K": {"900 K": 72}, "undoped_seebeck_coefficient_with_scattering_by_density_of_states_microvolt_per_K": {"900 K": -326}, "undoped_seebeck_coefficient_by_axis_microvolt_per_K": {"best conducting": {"900 K": -156}, "second": {"900 K": 483}, "third": {"900 K": 67}}, "undoped_conductivity_over_relaxation_time_1e18_per_ohm_m_s": {"900 K": 0.002}, "undoped_conductivity_over_relaxation_time_by_axis_1e18_per_ohm_m_s": {"best conducting": {"900 K": 0.003}, "second": {"900 K": 0.0017}, "third": {"900 K": 0.0012}}, "undoped_carriers_of_each_sign_per_cm3": {"900 K": 5e+16}, "fermi_level_below_the_valence_band_top_eV": {"300 K": [-0.12, -0.06, 0.01, 0.14], "600 K": [-0.29, -0.17, -0.05, 0.12], "900 K": [-0.49, -0.32, -0.13, 0.08]}, "conductivity_mass_in_electron_masses": {"300 K": [1.1, 1.1, 1.1, 1.1], "600 K": [1.1, 1.1, 1.2, 1.3], "900 K": [1.3, 1.3, 1.3, 1.5]}, "seebeck_mass_in_electron_masses": {"300 K": [2.4, 2.4, 2.4, 2.4], "600 K": [2.4, 2.4, 2.4, 2.5], "900 K": [2.6, 2.6, 2.6, 2.6]}, "highest_power_factor_over_relaxation_time_1e10_W_per_m_K2_s": {"300 K": 14, "600 K": 38, "900 K": 60}, "doping_at_that_power_factor_per_cm3": {"300 K": 3e+20, "600 K": 8e+20, "900 K": 1e+21}, "seebeck_coefficient_at_that_power_factor_microvolt_per_K": {"300 K": 137, "600 K": 145, "900 K": 178}, "gap_of_these_bands_eV": 1.41}, "ground_state": {"method": "r²SCAN+rVV10", "program": "dft", "energy_above_hull_meV_per_atom": 28, "magnetic_order": "none"}, "notes_on_the_results": {"notes": ["The bands are r²SCAN's, corrected by a fit to HSE06's own levels at 83 k-points. Near the edges the fit misses a point that is left out of it by about 9 meV, on average.", "The bands have a gap of 1.41 eV, against a gap of 0.91 eV in r²SCAN with spin–orbit coupling.", "Within 0.3 eV of their top, the valence bands have maxima at a point near k = (0, 0.13, 0) (2 valleys) and at the zone-boundary point k = (1, 0, 0) (one valley, 0.08 eV lower). Here k is in the reciprocal axes of the conventional cell. Valleys with a barrier of under 15 meV between them count as one.", "At 900 K and light doping, the undoped crystal's own electrons and holes shrink the second set's values, which then hang on the gap.", "The undoped values hang on the gap, and the coefficient above all on the assumption that electrons and holes have the same relaxation time. At 900 K the two sets disagree even in its sign, so the bands alone don't settle it. At 900 K they hold only for a perfect crystal, since a real one's defects can outnumber so few carriers. At 300 and 600 K the gap is too wide for the sums to give them.", "The highest power factor is sought among the dopings of 10¹⁷ to 10²¹ per cm³ that give the coefficient the carriers' own sign, and leave the Fermi level within 0.5 eV of the gap. At 900 K it is still rising at one of those limits.", "The remaining notes are on the crystal's structure and ground state.", "At its size, the gap in r²SCAN+rVV10 is typically 20 to 40% too narrow, by our tests, and can be under half the real one."]}, "run_times": {"this_property": ["r²SCAN single point, 2 runs (6 atoms): 6 s (80 k-points) and 9 s (384 k-points) on 4 vCPUs (AMD EPYC).", "r²SCAN single point with band energies (6 atoms, 216 k-points, bands at 283 k-points): 11 s on 16 vCPUs (AMD EPYC).", "r²SCAN single point with band energies (6 atoms, 216 k-points, bands at 18 k-points): 10 s on 4 vCPUs (AMD EPYC).", "r²SCAN+SOC single point with band energies, 7 runs (6 atoms, 160 k-points): from 7 s (bands at 7 k-points) to 30 s (bands at 151 k-points) on 16 vCPUs (Intel Xeon), summing to 1.9 min.", "Gaussian-process model of a hybrid's correction to the bands, 4 runs: 2 s each on 4 vCPUs (AMD EPYC), summing to 8 s.", "HSE06+SOC single point with band energies, 3 runs (6 atoms, 72 k-points, light settings): from 30 s (bands at 18 k-points) to 90 s (bands at 22 k-points) on 16 vCPUs, summing to 3.5 min.", "BoltzTraP2, band interpolation and Boltzmann transport (6 atoms, 7 bands, 449 irreducible k-points): 12 s on 4 vCPUs (AMD EPYC).", "BoltzTraP2, band interpolation and search for valleys (6 atoms, 7 bands, 449 irreducible k-points): 6 s on 4 vCPUs (AMD EPYC).", "Together these used 93 vCPU-minutes."]}}